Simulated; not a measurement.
{"formula": "WTe2", "space_group": "Pnma", "property": "the optical frequencies, with the atoms that move in each", "method": {"name": "lattice dynamics at Γ, starting from the crystal as relaxed in PBE", "program": "our DFT code", "run_in": "PBE", "as_run": ["Our DFT code calculated the vibrations at Γ by perturbation theory in PBE, for the relaxed crystal."], "in_general": "The harmonic frequencies at the zone centre of the primitive cell are calculated in the ground state's own method and magnetic order, for a metal or an insulator. They leave out the longitudinal shift, anharmonicity and the rest of the zone, so they can't show that a crystal is stable. Against 15 or more crystals' measurements, r²SCAN's and HSE06's highest frequency was typically 2 or 3% off, more if soft. Our DFT code gives the force constants, or VASP the forces on displaced atoms, from which our own scripts take them. The scripts impose the crystal's symmetry and the acoustic sum rule, and find the modes."}, "notes": ["Our DFT code calculated the vibrations at Γ by perturbation theory in PBE, for the relaxed crystal."], "caution": "Some of these results are doubtful; see the notes after them.", "values": {"lowest_optical_vibration_at_Γ_in_cm⁻¹": 3, "highest_vibration_at_Γ_without_the_longitudinal_shift_in_cm⁻¹": 234}, "structure": {"cell": {"a": 6.325, "b": 3.503, "c": 16.003}, "sites": [["W", "4c", 0.1779, 0.25, 0.0065], ["Te", "4c", 0.0724, 0.25, 0.408], ["Te", "4c", 0.4202, 0.25, 0.6309]], "relaxed_in": "PBE", "starting_structure": "a calculated one from the Materials Project"}, "notes_on_the_results": {"notes": ["Optical vibrations at Γ in cm⁻¹, each with the element that has the largest share of its kinetic energy: 3 (58% Te), 7 (58% Te), 8 (58% Te), 80 (84% Te), 81 (84% Te), 85 (63% Te), 85 (63% Te), 105 (100% Te), 105 (100% Te), 110 (92% Te), 110 (92% Te), 114 (83% Te), 114 (83% Te), 124 (94% Te), 125 (94% Te), 128 (82% Te), 128 (91% Te), 128 (82% Te), 129 (91% Te), 151 (50% W), 151 (50% W), 154 (85% Te), 154 (84% Te), 158 (63% W), 158 (63% W), 168 (59% Te), 168 (59% Te), 207 (72% W), 207 (66% W), 209 (72% W), 210 (77% W), 233 (51% W), 234 (51% W).", "The lowest frequency is too near zero to tell whether the crystal would distort, since for such a vibration a real one under 20 cm⁻¹ can't be told from an imaginary one.", "Each element's frequency in cm⁻¹, if one of its atoms moved in every primitive cell, all in step, with the other atoms held, as a root mean square over sites and directions: W 155 and Te 127. That leaves out the forces between an atom and its own copies, the nearest 3.5 Å away, so an atom that moved alone could be far faster. The root mean square of all the frequencies at Γ, with the three acoustic ones as zero, is 137 cm⁻¹."], "on_the_method": {"caveats": ["The lowest frequency is too near zero to tell whether the crystal would distort, since for such a vibration a real one under 20 cm⁻¹ can't be told from an imaginary one."]}}, "run_times": {"this_calculation": ["Our DFT code, PBE DFPT Γ-point phonons with their ground state (12 atoms, 294 k-points): 7.5 min on 16 vCPUs (AMD EPYC)."]}}